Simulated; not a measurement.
{"formula": "AcMgTcO6", "space_group": "P312", "property": "refractive index and optical absorption", "method": {"name": "r²SCAN by independent particles, moved to HSE06's gap, without excitons, local fields, phonons or spin–orbit coupling", "program": "dft", "known_error": "In our tests on 54 crystals with direct gaps over 1.2 eV, it missed the refractive index measured below the gap by 3% on average, while Abbe numbers were about a quarter too high, and absorption near the edge was often only half the measured."}, "notes": ["The onsets share the error of HSE06's gap. In our tests on 25 oxides of early transition metals to which it gave 2 to 4 eV, HSE06 missed the measured gap, mostly an edge of absorption, by 0.4 eV on average, and was usually too wide.", "The remaining notes are on the crystal's structure and ground state.", "The gap in r²SCAN is typically 20 to 30% too narrow, by our tests.", "With spin–orbit coupling a gap in r²SCAN is usually too narrow, so it needn't be nearer the real one than the gap without."], "caution": "Some of these results are doubtful; see the notes after them.", "values": {"refractive_index_at_long_wavelengths": 2.41, "electronic_permittivity": 5.79, "refractive_index_at_589_nm": 2.67, "refractive_index_at_589_nm_by_polarisation": {"across c": 2.63, "along c": 2.73}, "birefringence_at_long_wavelengths": 0.057, "birefringence_at_589_nm": 0.093, "abbe_number": null, "onset_of_direct_absorption_at_1_per_μm_eV": 2.76, "onset_above_band_gap_eV": 0.4, "onset_of_direct_absorption_at_10_per_μm_eV": 3.04, "direct_absorption_at_589_nm_per_μm": 0, "efficiency_of_an_ideal_solar_cell_0.5_μm_thick_by_direct_absorption_percent": 7.5}, "structure": {"cell": {"a": 5.221, "c": 5.254}, "sites": [["Mg", "1a", 0, 0, 0], ["Ac", "1d", "1/3", "2/3", 0.5], ["Tc", "1e", "2/3", "1/3", 0], ["O", "6l", 0.3579, 0.0598, 0.7943]], "relaxed_in": "r²SCAN", "starting_structure": "a calculated one from the Alexandria database"}, "ground_state": {"method": "r²SCAN", "program": "dft", "energy_above_hull_meV_per_atom": 50, "magnetic_order": "none"}, "notes_on_the_results": {"notes": ["Every transition is moved up by 0.89 eV, which makes the least direct gap 2.39 eV, as in HSE06. The band gap in HSE06 is 2.36 eV, and without phonons nothing is absorbed between the two.", "The transition across r²SCAN's least direct gap, at Γ, is forbidden or nearly so: its Kane energy 2|p|²/m is under 0.01 eV. The first transition at that point whose mean Kane energy is 1 eV or more lies 1.19 eV higher.", "Direct absorption that is under 1 per μm, but can still matter in a thick piece, begins at the least direct gap of 2.39 eV.", "Some polarisation reaches 1 per μm at 2.71 eV, and at 2.82 eV all of them do, a spread of 0.11 eV. By axis, it is first reached at 2.82 eV across c and 2.71 eV along c.", "Up to 9 eV, the mean ε₂, smoothed by 0.1 eV, has peaks of 13 at 3.8 eV, 2.8 at 5.3 eV and 5.9 at 8.3 eV.", "The mean index rises by 0.3030 from 656 to 486 nm, for an Abbe number of 5.5, which doesn't count, since the crystal absorbs at or near those wavelengths.", "Sunlight (AM1.5G) offers 8.1 mA/cm² above the band gap of 2.36 eV, of which a film 500 nm thick on a mirror, with no reflection at its front, absorbs 4.0. With only the radiative loss of a perfect absorber with that gap, a film's efficiency would be 7.5%.", "Spin–orbit coupling, which is left out, narrows the least direct gap by 0.08 eV, and may move the onsets by as much."]}, "run_times": {"this_property": ["HSE06 single point with band energies (9 atoms, 5×5×5 k-mesh, bands at 4 k-points): 60 s on 16 vCPUs (Intel Xeon).", "r²SCAN single point with independent-particle optics, 2 runs (9 atoms, 150 k-points): 34 s (1 k-point for the optics, 30 empty bands) and 28 min (45 empty bands, k·p interpolation between the k-points) on 4 vCPUs (Intel Xeon).", "Together these used 2.1 vCPU-hours."]}}